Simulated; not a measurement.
{"material": "amorphous Ge₂₉Sb₂₈S₄₃", "family": "infrared chalcogenide glasses", "design": {"base": "S", "second": "Ge", "second_percent": 29, "third": "Sb", "third_percent": 28, "fourth": null, "fourth_percent": 0}, "nominal_atomic_percent": {"Ge": 29.0, "S": 43.0, "Sb": 28.0}, "method": "One cell of this glass, which learned potentials quenched from the melt and DFT then relaxed. One cell's values scatter about the glass's. The melts were cooled under a load, which was chosen to bring six trial glasses near their measured densities. So fast a quench leaves more disorder than a real glass has, and the composition may really crystallise or unmix. The cells were relaxed in r²SCAN+rVV10 at one k-point, without spin, first by VASP and then more tightly by our DFT code, which moved this cell's atoms by up to 0.03 Å. The density, the neighbours, the spectrum and HSE06's levels are our DFT code's, of the cells as it left them. The moduli, the formation energy and any dielectric constant are VASP's, of the cells as VASP had left them. A cell counts as relaxed if no force is over 0.15 eV/Å. A learned potential proposes how the ions follow a strain or a field, and directions in which it slides are pinned. That can leave one cell's modulus a fifth too high. The moduli are Voigt's averages, an upper bound. Neighbours are counted within 0.4 Å of the sum of their covalent radii but not across four-membered rings, and their means are over the atoms. The mean bond length averages each kind of bond's median. The formation energy is from the elements' crystals and molecules, whose runs had their own cutoff and k-meshes, with no correction. The electrons' responses are plain r²SCAN's. The spectrum is our DFT code's, of independent electrons on a 2×2×2 mesh, with the empty bands raised by HSE06's shift. Tauc's line is fitted where α is 100,000 to 400,000 per cm. The index is at 1550 nm, from that spectrum alone. The index leaves out the defects' absorption, below the Tauc gap or under 0.25 eV in r²SCAN. From that cut up to the foot of the range of Tauc's fit, or to 0.2 eV above the cut if that is higher, ε₂ is capped by a curve of Tauc's form, (1 − cut/E)², which is scaled to meet the spectrum there, so that ε₂ falls to zero with no step. That shape is a choice. The cut, and the share of ε₂ that the cap keeps, are the whole glass's. A nearly gapless cell's index can be a fifth from the others'. In plain r²SCAN this cell's gap is 0.33 eV at Γ, but 0.13 eV on the spectrum's mesh, so a gap at Γ overstates its band gap.", "check_against_measurements": {"summary": "Against measurements on chalcogenide films and glasses, this method's mean error, and its root-mean-square error in a change, were: density 3% low and 4% (32 cases, and 1 with no value); Young's modulus 14% low and 20% (32 cases); index 7% high and 11% (18 cases); dielectric constant κ 4% high and 24% (8 cases, and 2 with no value); Tauc gap 22% low and 29% (27 cases). Over amorphous materials of all sorts, they were 1% high and 2% for 50 bond lengths, and 1% high and 13% for 53 coordination numbers. Between like materials the Tauc gap did no better than predicting no change. There were too few cases to judge dielectric constant κ. No formation energy or thermal conductivity was compared. The check didn't have the cap on the spectrum, or our DFT code's relaxation, spectra and levels, so the errors with those are untested.", "properties": {"density": {"bar": "met", "least_change_taken_as_resolved": "10%"}, "Young's modulus": {"bar": "missed, with an error in a change of 20%, against a bar of 13% and 44% for predicting no change", "least_change_taken_as_resolved": "22%"}, "refractive index": {"bar": "missed, with an error in a change of 11%, against a bar of 3.5% and 22% for predicting no change", "least_change_taken_as_resolved": "13%"}, "mean bond length": {"bar": "missed, with an error in a change of 2.7% among films, against a bar of 2% and 22% for predicting no change", "least_change_taken_as_resolved": "4%"}, "mean coordination number": {"bar": "missed, with an error in a change of 13% (15% among films), against a bar of 10% and 69% for predicting no change", "least_change_taken_as_resolved": "17%"}}, "failed": {"Tauc gap, between like materials": "an error in a change of 29%, against a bar of 9% and 24% for predicting no change"}}, "atoms_in_the_cell": {"Ge": 29, "S": 43, "Sb": 28}, "density_g_per_cm3": 4.406, "youngs_modulus_gpa": null, "mean_coordination": 2.86, "mean_bond_length_angstrom": 2.48, "formation_energy_ev_per_atom": -0.119, "refractive_index": 3.853, "tauc_gap_ev": null, "bulk_modulus_gpa": null, "shear_modulus_gpa": null, "hse06_gap_between_levels_at_gamma_ev": 0.463, "failures": ["It gave no response to a field. As VASP had left it, its gap in r²SCAN is under 0.25 eV, which is too narrow for a finite field."], "structure_from_the_learned_potential": {"cubic_cell_side_angstrom": 13.713, "positions_angstrom": {"Ge": [[4.286, 7.935, 2.357], [1.608, 7.627, 5.503], [6.348, 0.112, 2.142], [4.447, 0.489, 12.256], [3.201, 1.63, 1.318], [4.883, 12.546, 8.314], [7.869, 11.136, 10.218], [8.724, 1.046, 1.584], [11.623, 7.675, 4.3], [0.257, 12.763, 8.096], [8.998, 5.19, 6.187], [6.823, 10.007, 1.532], [10.55, 13.516, 8.491], [7.742, 13.661, 6.372], [0.401, 4.237, 4.001], [13.254, 10.812, 3.652], [2.581, 5.992, 9.494], [4.956, 11.832, 12.678], [9.538, 11.532, 3.904], [12.034, 0.461, 2.966], [4.677, 4.764, 11.375], [1.838, 12.337, 0.802], [10.082, 8.261, 12.314], [12.342, 8.238, 1.988], [13.515, 3.358, 1.674], [2.0, 8.265, 3.168], [9.36, 2.707, 3.299], [5.318, 8.236, 7.699], [13.329, 6.202, 5.308]], "S": [[11.535, 3.819, 0.644], [5.396, 1.643, 0.231], [5.749, 10.516, 11.077], [0.545, 2.471, 5.411], [10.079, 13.304, 6.369], [3.165, 10.752, 13.34], [4.74, 12.67, 5.977], [0.865, 12.576, 10.352], [5.884, 9.292, 5.73], [11.375, 2.181, 4.184], [8.815, 9.843, 2.414], [9.825, 10.476, 12.609], [2.301, 0.618, 12.955], [12.256, 4.089, 10.82], [4.978, 10.05, 2.717], [2.531, 4.743, 3.514], [4.745, 6.657, 10.216], [12.263, 10.457, 1.709], [4.527, 5.242, 13.56], [11.524, 13.567, 12.108], [10.874, 7.384, 0.547], [12.511, 1.0, 8.597], [13.047, 12.862, 4.474], [9.067, 1.232, 9.322], [10.962, 11.417, 9.127], [2.81, 3.857, 10.547], [7.528, 12.545, 4.259], [0.672, 7.405, 1.525], [1.744, 10.531, 3.308], [1.529, 6.957, 11.36], [6.838, 8.283, 0.099], [6.474, 3.554, 11.024], [3.478, 13.212, 2.231], [0.107, 9.108, 8.58], [11.867, 8.096, 10.901], [10.339, 13.132, 1.919], [7.069, 11.75, 8.027], [13.628, 1.106, 1.54], [7.692, 5.692, 8.012], [1.098, 3.944, 13.66], [6.767, 12.047, 0.444], [2.166, 0.478, 7.669], [12.31, 9.608, 5.306]], "Sb": [[1.471, 10.045, 6.757], [3.749, 2.767, 4.366], [5.46, 1.394, 9.94], [3.854, 6.371, 6.314], [1.421, 9.354, 10.665], [8.284, 9.478, 6.174], [6.067, 3.902, 3.032], [7.924, 4.52, 0.255], [13.065, 5.423, 7.798], [13.076, 5.461, 12.678], [11.929, 11.216, 11.421], [10.986, 7.333, 8.727], [4.252, 3.625, 7.104], [9.975, 4.876, 9.795], [8.942, 7.214, 4.442], [7.646, 3.044, 5.279], [9.397, 2.18, 12.975], [8.23, 6.361, 11.72], [2.643, 13.578, 5.235], [1.463, 3.029, 7.676], [5.776, 6.577, 4.147], [10.908, 3.641, 7.212], [7.87, 8.129, 8.736], [4.416, 7.689, 13.396], [13.421, 0.954, 11.023], [3.601, 10.066, 8.693], [7.844, 0.187, 11.162], [9.993, 5.05, 2.229]]}}, "structure_relaxed_by_dft": {"cubic_cell_side_angstrom": 13.748, "positions_angstrom": {"Ge": [[4.336, 7.954, 2.328], [1.676, 7.587, 5.447], [6.344, 0.137, 2.196], [4.47, 0.481, 12.347], [3.171, 1.623, 1.304], [4.839, 12.512, 8.3], [7.851, 11.148, 10.236], [8.702, 1.116, 1.6], [11.695, 7.744, 4.36], [0.227, 12.728, 8.091], [9.038, 5.257, 6.274], [6.863, 10.04, 1.57], [10.559, 13.553, 8.517], [7.774, 13.709, 6.383], [0.324, 4.172, 3.918], [13.314, 10.861, 3.618], [2.616, 6.005, 9.603], [4.969, 11.859, 12.77], [9.638, 11.64, 3.814], [12.024, 0.444, 2.815], [4.75, 4.739, 11.454], [1.829, 12.357, 0.786], [10.146, 8.375, 12.427], [12.363, 8.278, 2.024], [13.445, 3.36, 1.526], [2.027, 8.27, 3.134], [9.383, 2.734, 3.343], [5.394, 8.118, 7.827], [13.419, 6.193, 5.225]], "S": [[11.42, 3.85, 0.576], [5.392, 1.706, 0.233], [5.706, 10.588, 11.122], [0.475, 2.399, 5.354], [10.101, 13.304, 6.396], [3.161, 10.767, 13.398], [4.764, 12.633, 5.955], [0.827, 12.591, 10.385], [5.881, 9.268, 5.867], [11.365, 2.062, 4.158], [8.856, 9.892, 2.447], [9.821, 10.589, 12.722], [2.311, 0.617, 12.961], [12.453, 4.123, 10.705], [5.022, 10.064, 2.767], [2.49, 4.616, 3.466], [4.825, 6.65, 10.329], [12.33, 10.492, 1.674], [4.578, 5.286, 13.633], [11.473, 13.697, 12.088], [10.934, 7.403, 0.578], [12.507, 1.004, 8.608], [13.088, 12.929, 4.35], [9.045, 1.206, 9.342], [10.875, 11.453, 9.189], [2.902, 3.846, 10.608], [7.607, 12.635, 4.234], [0.644, 7.403, 1.546], [1.768, 10.535, 3.284], [1.536, 6.985, 11.483], [6.943, 8.342, 0.119], [6.531, 3.451, 11.116], [3.463, 13.243, 2.215], [0.142, 8.98, 8.524], [11.843, 8.2, 10.922], [10.291, 13.168, 1.796], [7.094, 11.768, 8.035], [13.551, 1.108, 1.327], [7.728, 5.778, 8.08], [1.038, 4.015, 13.6], [6.803, 12.095, 0.497], [2.184, 0.221, 7.7], [12.332, 9.728, 5.3]], "Sb": [[1.519, 9.983, 6.74], [3.705, 2.687, 4.422], [5.57, 1.327, 10.058], [3.933, 6.382, 6.251], [1.394, 9.402, 10.598], [8.27, 9.546, 6.317], [6.057, 3.863, 3.081], [7.931, 4.808, 0.519], [13.193, 5.494, 7.711], [13.144, 5.587, 12.534], [11.879, 11.327, 11.481], [10.822, 7.308, 8.844], [3.987, 3.661, 7.108], [10.073, 4.692, 9.853], [8.995, 7.272, 4.525], [7.684, 3.083, 5.344], [9.297, 2.451, 13.1], [8.506, 6.347, 11.862], [2.618, 13.546, 5.305], [1.158, 3.126, 7.587], [5.843, 6.561, 4.102], [11.045, 3.702, 7.122], [8.022, 8.188, 8.947], [4.538, 7.732, 13.379], [13.443, 0.958, 11.004], [3.611, 9.996, 8.686], [7.942, 0.102, 11.238], [10.117, 5.117, 2.351]]}}, "structure_as_vasp_had_left_it": {"cubic_cell_side_angstrom": 13.752, "positions_angstrom": {"Ge": [[4.342, 7.953, 2.327], [1.675, 7.589, 5.455], [6.341, 0.141, 2.194], [4.464, 0.478, 12.344], [3.162, 1.623, 1.303], [4.841, 12.519, 8.299], [7.854, 11.149, 10.236], [8.702, 1.12, 1.601], [11.697, 7.742, 4.366], [0.231, 12.736, 8.079], [9.038, 5.264, 6.28], [6.868, 10.041, 1.564], [10.557, 13.564, 8.51], [7.766, 13.722, 6.376], [0.324, 4.169, 3.925], [13.318, 10.863, 3.626], [2.612, 6.022, 9.606], [4.968, 11.86, 12.774], [9.637, 11.639, 3.826], [12.026, 0.444, 2.818], [4.75, 4.739, 11.457], [1.823, 12.348, 0.801], [10.148, 8.384, 12.425], [12.369, 8.28, 2.028], [13.447, 3.358, 1.527], [2.032, 8.27, 3.138], [9.384, 2.739, 3.348], [5.403, 8.109, 7.841], [13.421, 6.189, 5.237]], "S": [[11.418, 3.853, 0.571], [5.386, 1.709, 0.229], [5.702, 10.587, 11.12], [0.479, 2.391, 5.361], [10.099, 13.323, 6.382], [3.162, 10.757, 13.414], [4.763, 12.625, 5.951], [0.827, 12.596, 10.376], [5.882, 9.259, 5.871], [11.375, 2.072, 4.16], [8.866, 9.891, 2.44], [9.828, 10.602, 12.72], [2.301, 0.608, 12.963], [12.458, 4.117, 10.708], [5.032, 10.065, 2.775], [2.495, 4.612, 3.472], [4.828, 6.659, 10.336], [12.336, 10.498, 1.676], [4.574, 5.287, 13.639], [11.474, 13.706, 12.079], [10.939, 7.406, 0.574], [12.505, 1.015, 8.605], [13.091, 12.935, 4.36], [9.035, 1.211, 9.334], [10.87, 11.457, 9.18], [2.896, 3.853, 10.603], [7.598, 12.634, 4.228], [0.65, 7.407, 1.542], [1.773, 10.54, 3.291], [1.537, 6.995, 11.495], [6.944, 8.342, 0.106], [6.534, 3.45, 11.118], [3.47, 13.243, 2.216], [0.146, 8.991, 8.534], [11.852, 8.205, 10.924], [10.292, 13.172, 1.799], [7.101, 11.772, 8.029], [13.552, 1.103, 1.322], [7.736, 5.782, 8.096], [1.039, 4.013, 13.602], [6.809, 12.097, 0.49], [2.19, 0.237, 7.693], [12.336, 9.729, 5.309]], "Sb": [[1.521, 9.994, 6.745], [3.709, 2.676, 4.423], [5.569, 1.326, 10.051], [3.932, 6.373, 6.265], [1.398, 9.42, 10.613], [8.27, 9.558, 6.324], [6.063, 3.858, 3.077], [7.925, 4.817, 0.528], [13.209, 5.487, 7.73], [13.145, 5.587, 12.539], [11.888, 11.334, 11.471], [10.833, 7.31, 8.841], [3.994, 3.641, 7.12], [10.073, 4.685, 9.847], [8.989, 7.275, 4.519], [7.683, 3.079, 5.357], [9.306, 2.463, 13.104], [8.511, 6.344, 11.86], [2.617, 13.543, 5.292], [1.159, 3.101, 7.606], [5.848, 6.56, 4.111], [11.051, 3.698, 7.121], [8.029, 8.2, 8.967], [4.534, 7.738, 13.373], [13.448, 0.968, 10.998], [3.619, 10.001, 8.696], [7.947, 0.101, 11.24], [10.121, 5.131, 2.358]]}}, "notes_on_the_results": {"why_null": "Values of tauc_gap_ev that aren't known to be sound are left out. Values of youngs_modulus_gpa, bulk_modulus_gpa and shear_modulus_gpa that aren't known to be sound are left out."}, "run_times": ["melt and quench on a learned NEP in LAMMPS, and an anneal on PET-MAD-S 1.6, 6 runs (100 atoms): 987 to 1,430 s each on 4 vCPUs (AMD EPYC).", "r²SCAN+rVV10 relaxation in our DFT code, 6 runs (100 atoms): 41 to 169 s each on 8 vCPUs (AMD EPYC).", "r²SCAN optical spectrum and HSE06 levels in our DFT code, 6 runs (100 atoms): 74 to 269 s each on 16 vCPUs (AMD EPYC, Intel Xeon)."]}